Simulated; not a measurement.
{"formula": "BiVSe2", "space_group": "C2", "property": "magnetic moments under pressure", "method": {"name": "r²SCAN, from cells of slightly less and more volume with the shape and atoms relaxed, at 0 K", "program": "dft", "known_error": "In our tests of r²SCAN on three strongly magnetic metals, the net moment's fall with pressure was within 12% of the measured one in two of them, but three times too small in YFe₂, and in 29 crystals whose d ln m/d ln V was 1 or more, another meta-GGA found no magnetic order in half, and typically differed by a factor of two in the rest."}, "notes": ["The values leave out spin–orbit coupling.", "The remaining notes are on the crystal's structure and ground state.", "Without a U, r²SCAN can turn an insulating sulfide or selenide with moments into a metal, as r²SCAN did GaV₄S₈ in our tests, though most such metals had no gap in HSE06 either.", "r²SCAN can give a metal moments that are too large, or that the real one lacks, and can choose the wrong order."], "structure": {"cell": {"a": 17.515, "b": 3.669, "c": 6.171, "beta": 95.57}, "sites": [["Bi", "2a", 0, 0, 0], ["Bi", "2b", 0, 0.3629, 0.5], ["V", "4c", 0.2484, 0.4485, 0.2777], ["Se", "4c", 0.1638, 0.4462, 0.5704], ["Se", "4c", 0.1719, 0.9519, 0.0622]], "relaxed_in": "r²SCAN", "starting_structure": "a calculated one from the Alexandria database"}, "values": {"log_moment_slope_with_log_volume": 0.48, "hydrostatic_bulk_modulus_GPa": 61.3}, "ground_state": {"method": "r²SCAN", "program": "dft", "energy_above_hull_meV_per_atom": 73, "magnetic_order": "antiferromagnetic"}, "notes_on_the_results": {"notes": ["With 2% less and more volume (steps of 0.02 in ln V), and the shape and atoms relaxed, in the same magnetic order, the pressure changes by +1.27 and −1.18 GPa, which is a bulk modulus of 61.3 GPa. Each 1% of volume changes a by 0.24%, b by 0.39% and c by 0.40%, and the angles too.", "The integral of the spin density's size, which is 0.62 μB per atom, changes by −0.95% when squeezed and by +0.95% when stretched, so d ln m/d ln V is 0.48.", "The remaining notes are on the crystal's structure and ground state.", "Spin–orbit coupling takes the ground state's density of states at the Fermi level from 0.17 to 0.22 per eV per atom."]}, "run_times": {"this_property": ["r²SCAN relaxation in a fixed cell, 9 runs (16 atoms, 224 k-points, spin-polarised): from 2.4 min (3 steps) to 4.6 min (6 steps) on 16 vCPUs (Intel Xeon), summing to 31 min."]}}